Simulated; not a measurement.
{"formula": "RbCaSnCl5", "space_group": "C2/c", "property": "relaxed structure and formation energy", "method": {"name": "r²SCAN+rVV10", "program": "dft"}, "notes": ["A learned potential took the relaxation's first steps, and DFT finished it. No distortion of lower symmetry was looked for, except any that an order of spins or orbitals brings, so the crystal may be unstable against one.", "The values with spin–orbit coupling rest on a further run, with no atom moved. All the others leave it out.", "The hull is built from a list of measured and predicted phases of these elements, in the same method. Most of those were relaxed by a learned potential and then loosely by DFT, which in a few left the potential's cell as it was.", "A label such as Cl1 counts that element's sites, in the structure's order.", "The formation energy is relative to bcc Rb, fcc Ca, grey Sn and Cl₂ molecules.", "Our list of phases has no other structure of this formula, so none was compared.", "The gap of a halide in r²SCAN+rVV10 is typically 25 to 35% too narrow, by our tests."], "structure": {"cell": {"a": 9.984, "b": 11.312, "c": 10.066, "beta": 114.13}, "sites": [["Rb", "4e", 0, 0.0841, 0.25], ["Ca", "4c", 0.25, 0.25, 0], ["Sn", "4e", 0, 0.5002, 0.25], ["Cl", "4e", 0, 0.7894, 0.25], ["Cl", "8f", 0.0391, 0.3353, 0.0878], ["Cl", "8f", 0.2033, 0.0263, 0.0724]], "relaxed_in": "r²SCAN+rVV10", "before_relaxation": {"source": "a calculated one from the Alexandria database", "space_group": "C2/c", "cell": {"a": 10.187, "b": 11.618, "c": 10.481, "beta": 114.82}, "sites": [["Rb", "4e", 0, 0.076, 0.25], ["Ca", "4c", 0.25, 0.25, 0], ["Sn", "4e", 0, 0.4923, 0.25], ["Cl", "4e", 0, 0.773, 0.25], ["Cl", "8f", 0.0509, 0.3297, 0.0994], ["Cl", "8f", 0.2063, 0.031, 0.0688]]}}, "values": {"formation_energy_eV_per_atom": -2.038, "energy_above_hull_meV_per_atom": 80, "cohesive_energy_eV_per_atom": 3.67, "band_gap_eV": 3.74, "gap_is_direct": false, "least_direct_gap_eV": 3.77, "density_g_per_cm3": 2.7, "volume_Å3_per_atom": 32.42, "magnetic_order": "none", "formation_energy_with_spin_orbit_eV_per_atom": -2.034, "band_gap_with_spin_orbit_eV": 3.68, "least_direct_gap_with_spin_orbit_eV": 3.71, "dimensions_of_bonding": 3, "is_polar": false, "nearest_neighbours_Å": {"Sn–Cl": 2.61, "Ca–Cl": 2.73, "Rb–Cl": 3.27}, "neighbours": {"Rb": "7 Cl at 3.27 to 3.38 Å", "Ca": "6 Cl (2 at 2.73, 2 at 2.76 and 2 at 2.77 Å) [CaCl₆ octahedron, angles 80 to 100°]", "Sn": "5 Cl (2 at 2.61, 2 at 2.78 and 1 at 3.27 Å) [2 more Cl at 3.75 Å]", "Cl1": "2 Ca at 2.76 Å (161° apart), 1 Sn at 3.27 Å and 1 Rb at 3.33 Å", "Cl2": "1 Sn at 2.61 Å, 1 Ca at 2.77 Å and 1 Rb at 3.38 Å", "Cl3": "1 Ca at 2.73 Å, 1 Sn at 2.78 Å and 2 Rb at 3.27 and 3.29 Å"}, "shortest_distances_of_other_pairs_Å": {"Ca–Sn": 3.93}, "lowest_mixture_of_other_formulas": [{"formula": "RbSn2Cl5", "space_group": "I4/mcm", "share_of_atoms": 0.5, "formation_energy_eV_per_atom": -1.53, "structure_is_by_analogy": true}, {"formula": "RbCaCl3", "space_group": "Pnma", "share_of_atoms": 0.312, "formation_energy_eV_per_atom": -2.646, "structure_is_from": "Alexandria"}, {"formula": "CaCl2", "space_group": "Pbca", "share_of_atoms": 0.188, "formation_energy_eV_per_atom": -2.808, "structure_is_by_analogy": true}], "energy_above_that_mixture_meV_per_atom": 80}, "notes_on_the_results": {"notes": ["Through its 6 Cl, Ca shares edges with 2 Sn, and corners with 2 Ca (Ca–Cl–Ca 161°) and 2 Sn. Through its 5 Cl, Sn shares edges with 2 Ca, and corners with 2 Ca. That count leaves out Rb.", "The CaCl₂ in the mixture lies 10 meV per atom below a measured form, which is in space group Pnnm (COD 1011280).", "No moments survive from a start with parallel spins.", "The band gap is indirect, from a point near k = (0.37, 0.1, −0.59) to the zone-boundary point k = (0.5, 0.5, −0.5). At their nearest, the two edges' k-points lie 0.26 Å⁻¹ apart. The least direct gap lies at a point near k = (0.37, 0.39, −0.53). Here k is in the reciprocal axes of the conventional cell."], "on_the_method": {"known_error": "On compounds with a large volume per atom in our tests, it missed measured formation enthalpies by 0.06 eV per atom and volumes by 1.7% on average. Its competing phases and elements may have used any of our builds. Put on one zero, their energies agreed within 0.13 meV per atom in nine of ten, but about one magnetic run in fifty ended in another state."}}, "run_times": {"relaxation_and_ground_state": ["The learned potential PET-MAD, first guess at the structure, which DFT may not use (16 atoms): 15 s on 4 vCPUs (Intel Xeon).", "r²SCAN+rVV10 single point, 2 runs (16 atoms): 12 s (3×3×3 k-mesh, spin-polarised) and 14 s (96 k-points) on 16 vCPUs (Intel Xeon).", "r²SCAN+rVV10 single point (16 atoms, 16 k-points): 14 s on 4 vCPUs (Intel Xeon).", "r²SCAN+rVV10 relaxation (16 atoms, 3×3×3 k-mesh, 6 steps): 14 s on 16 vCPUs (Intel Xeon).", "r²SCAN+rVV10 single point with band energies, 3 runs (16 atoms, 3×3×3 k-mesh): from 14 s (bands at 17 k-points) to 22 s (bands at 81 k-points) on 16 vCPUs (Intel Xeon), summing to 54 s.", "r²SCAN+rVV10+SOC single point with band energies (16 atoms, 16 k-points, bands at 13 k-points): 8 s on 16 vCPUs (AMD EPYC).", "Together these used 29 vCPU-minutes."]}}